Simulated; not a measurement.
{"series": "The ions of Mo(NtBu)Fₙ, in the gas", "what_changes": "the number of F ligands, n", "about": "These values are gathered from the members' own records, and the series may have further members that aren't given here. A pair of members is compared in the methods that have both. The methods disagree on it if two put it in opposite orders, each by more than any stated margin, and it's otherwise too close to tell if one is within that margin. Signs are counted likewise. A percentage is null where the mean size is within the margin. Agreement between methods doesn't show that they're right.", "quantities": [{"quantity": "the vertical ionisation energy, in eV", "methods_and_checks": ["Single points in PySCF, in a triple-zeta basis with diffuse functions (quadruple zeta for CCSD(T)), on ωB97X-D3(BJ) structures, with a shared spin–orbit shift and, unless the value is vertical, zero-point energy. A member may never have been made. The check that follows covers only the members that are marked as within it. On 24 measured vertical ionisation energies of transition metals' compounds (d⁰ and d¹⁰ halides and oxides, metallocenes and two carbonyls), ωB97M-V is off by a mean of 0.22 eV (2.3%), which passes the limit of 5% that was set beforehand, as do its trends."], "members": [{"member": "Mo(NtBu)", "note": "The methods disagree on the spin of Mo(NtBu): the quintet is lower in PBE0-D3(BJ) and r²SCAN-D4, by up to 0.35 eV. The relaxed Mo(NtBu) is taken as the triplet in every method. In the reference determinant of B2GP-PLYP-D3(BJ), Mo(NtBu)⁺ at the neutral's structure is a mixture of spins (⟨S²⟩ is 4.17, against 3.75 for a pure quartet), which makes B2GP-PLYP-D3(BJ) less sure. Its own record has more doubts.", "ωB97M-V": 6.01, "PBE0-D3(BJ)": 5.67, "r²SCAN-D4": 5.54, "B2GP-PLYP-D3(BJ)": 6.03, "CCSD(T)": 6.06}, {"member": "Mo(NtBu)F", "note": "In the reference determinant of CCSD(T), Mo(NtBu)F⁺ at the neutral's structure is a mixture of spins (⟨S²⟩ is 2.17, against 2.00 for a pure triplet), which makes CCSD(T) and B2GP-PLYP-D3(BJ) less sure.", "ωB97M-V": 7.75, "PBE0-D3(BJ)": 7.85, "r²SCAN-D4": 7.96, "B2GP-PLYP-D3(BJ)": 8.0, "CCSD(T)": 7.94}, {"member": "Mo(NtBu)F2", "note": "In the reference determinant of B2GP-PLYP-D3(BJ), Mo(NtBu)F2⁺ at the neutral's structure is a mixture of spins (⟨S²⟩ is 0.97, against 0.75 for a pure doublet), which makes B2GP-PLYP-D3(BJ) less sure.", "ωB97M-V": 8.43, "PBE0-D3(BJ)": 8.38, "r²SCAN-D4": 8.12, "B2GP-PLYP-D3(BJ)": 8.37}], "agreement": {"margin": 0.05, "all methods": {"on_each_member's_sign": {"agree": 3, "disagree": 0}, "on_each_pair's_order": {"agree": 3, "disagree": 0}}, "PBE0-D3(BJ) against ωB97M-V": {"on_each_member's_sign": {"agree": 3, "disagree": 0}, "on_each_pair's_order": {"agree": 3, "disagree": 0}, "mean_difference": -0.0967, "mean_absolute_difference_as_percent_of_the_mean_size": 2.2, "mean_absolute_difference_in_changes_between_members_as_percent_of_their_mean_size": 18.2}, "r²SCAN-D4 against ωB97M-V": {"on_each_member's_sign": {"agree": 3, "disagree": 0}, "on_each_pair's_order": {"agree": 3, "disagree": 0}, "mean_difference": -0.19, "mean_absolute_difference_as_percent_of_the_mean_size": 4.5, "mean_absolute_difference_in_changes_between_members_as_percent_of_their_mean_size": 28.1}, "B2GP-PLYP-D3(BJ) against ωB97M-V": {"on_each_member's_sign": {"agree": 3, "disagree": 0}, "on_each_pair's_order": {"agree": 3, "disagree": 0}, "mean_difference": 0.07, "mean_absolute_difference_as_percent_of_the_mean_size": 1.5, "mean_absolute_difference_in_changes_between_members_as_percent_of_their_mean_size": 12.8}, "CCSD(T) against ωB97M-V": {"on_each_member's_sign": {"agree": 2, "disagree": 0}, "on_each_pair's_order": {"agree": 1, "disagree": 0}, "mean_difference": 0.12, "mean_absolute_difference_as_percent_of_the_mean_size": 1.7, "mean_absolute_difference_in_changes_between_members_as_percent_of_their_mean_size": 8.0}}}, {"quantity": "the adiabatic ionisation energy, in eV", "methods_and_checks": ["Single points in PySCF, in a triple-zeta basis with diffuse functions (quadruple zeta for CCSD(T)), on ωB97X-D3(BJ) structures, with a shared spin–orbit shift and, unless the value is vertical, zero-point energy. A member may never have been made. Each ion has the lowest form that any start reached. Other isomers weren't searched for, and may lie lower. The check that follows covers only the members that are marked as within it. On 23 measured adiabatic ionisation energies of transition metals' compounds (small oxides, carbonyls, Cp compounds and three monofluorides), ωB97M-V is off by a mean of 0.22 eV (2.9%), which passes the limit of 5% that was set beforehand, as do its trends."], "members": [{"member": "Mo(NtBu)", "note": "The methods disagree on the spin of Mo(NtBu): the quintet is lower in PBE0-D3(BJ) and r²SCAN-D4, by up to 0.35 eV. The relaxed Mo(NtBu) is taken as the triplet in every method. In the reference determinant of CCSD(T), Mo(NtBu) is a mixture of spins (⟨S²⟩ is 2.23, against 2.00 for a pure triplet), which makes CCSD(T) and B2GP-PLYP-D3(BJ) less sure. Its own record has more doubts.", "ωB97M-V": 5.99, "PBE0-D3(BJ)": 5.66, "r²SCAN-D4": 5.52, "B2GP-PLYP-D3(BJ)": 6.0, "CCSD(T)": 6.04}, {"member": "Mo(NtBu)F", "note": "In the reference determinant of B2GP-PLYP-D3(BJ), Mo(NtBu)F⁺ is a mixture of spins (⟨S²⟩ is 2.28, against 2.00 for a pure triplet), which makes B2GP-PLYP-D3(BJ) less sure.", "ωB97M-V": 7.46, "PBE0-D3(BJ)": 7.48, "r²SCAN-D4": 7.42, "B2GP-PLYP-D3(BJ)": 7.51, "CCSD(T)": 7.58}, {"member": "Mo(NtBu)F2", "note": "In the reference determinant of B2GP-PLYP-D3(BJ), Mo(NtBu)F2⁺ is a mixture of spins (⟨S²⟩ is 0.90, against 0.75 for a pure doublet), which makes B2GP-PLYP-D3(BJ) less sure.", "ωB97M-V": 7.93, "PBE0-D3(BJ)": 7.84, "r²SCAN-D4": 7.63, "B2GP-PLYP-D3(BJ)": 7.76}], "agreement": {"margin": 0.05, "all methods": {"on_each_member's_sign": {"agree": 3, "disagree": 0}, "on_each_pair's_order": {"agree": 3, "disagree": 0}}, "PBE0-D3(BJ) against ωB97M-V": {"on_each_member's_sign": {"agree": 3, "disagree": 0}, "on_each_pair's_order": {"agree": 3, "disagree": 0}, "mean_difference": -0.133, "mean_absolute_difference_as_percent_of_the_mean_size": 2.1, "mean_absolute_difference_in_changes_between_members_as_percent_of_their_mean_size": 18.0}, "r²SCAN-D4 against ωB97M-V": {"on_each_member's_sign": {"agree": 3, "disagree": 0}, "on_each_pair's_order": {"agree": 3, "disagree": 0}, "mean_difference": -0.27, "mean_absolute_difference_as_percent_of_the_mean_size": 3.8, "mean_absolute_difference_in_changes_between_members_as_percent_of_their_mean_size": 22.2}, "B2GP-PLYP-D3(BJ) against ωB97M-V": {"on_each_member's_sign": {"agree": 3, "disagree": 0}, "on_each_pair's_order": {"agree": 3, "disagree": 0}, "mean_difference": -0.0367, "mean_absolute_difference_as_percent_of_the_mean_size": 1.1, "mean_absolute_difference_in_changes_between_members_as_percent_of_their_mean_size": 11.3}, "CCSD(T) against ωB97M-V": {"on_each_member's_sign": {"agree": 2, "disagree": 0}, "on_each_pair's_order": {"agree": 1, "disagree": 0}, "mean_difference": 0.085, "mean_absolute_difference_as_percent_of_the_mean_size": 1.3, "mean_absolute_difference_in_changes_between_members_as_percent_of_their_mean_size": 4.8}}}, {"quantity": "the adiabatic electron affinity, in eV", "methods_and_checks": ["Single points in PySCF, in a triple-zeta basis with diffuse functions (quadruple zeta for CCSD(T)), on ωB97X-D3(BJ) structures, with a shared spin–orbit shift and, unless the value is vertical, zero-point energy. A member may never have been made. Each ion has the lowest form that any start reached. Other isomers weren't searched for, and may lie lower. The check that follows covers only the members that are marked as within it. On 36 measured adiabatic electron affinities of transition metals' compounds (mostly oxides and carbonyls, with only two halides), ωB97M-V is off by a mean of 0.20 eV (9.8%), which passes the limit of 12% that was set beforehand, as do its trends."], "members": [{"member": "Mo(NtBu)", "note": "The methods disagree on the spin of Mo(NtBu): the quintet is lower in PBE0-D3(BJ) and r²SCAN-D4, by up to 0.35 eV. The relaxed Mo(NtBu) is taken as the triplet in every method. In PBE0-D3(BJ) and r²SCAN-D4 the adiabatic affinity is above the vertical detachment energy, by up to 0.34 eV in electronic energy, which a method's own lowest structures and states couldn't give. These are single points on ωB97X-D3(BJ)'s, so at least one of the two values is poor there. Its own record has more doubts.", "ωB97M-V": 0.8, "PBE0-D3(BJ)": 0.86, "r²SCAN-D4": 1.02, "B2GP-PLYP-D3(BJ)": 0.62, "CCSD(T)": 0.77}, {"member": "Mo(NtBu)F", "note": "In the reference determinant of B2GP-PLYP-D3(BJ), Mo(NtBu)F⁻ is a mixture of spins (⟨S²⟩ is 2.18, against 2.00 for a pure triplet), which makes B2GP-PLYP-D3(BJ) less sure.", "ωB97M-V": 1.22, "PBE0-D3(BJ)": 0.87, "r²SCAN-D4": 0.76, "B2GP-PLYP-D3(BJ)": 1.17, "CCSD(T)": 1.19}, {"member": "Mo(NtBu)F2", "ωB97M-V": 1.29, "PBE0-D3(BJ)": 1.09, "r²SCAN-D4": 1.1, "B2GP-PLYP-D3(BJ)": 1.3}], "agreement": {"margin": 0.05, "all methods": {"on_each_member's_sign": {"agree": 3, "disagree": 0}, "on_each_pair's_order": {"agree": 2, "disagree": 1}}, "PBE0-D3(BJ) against ωB97M-V": {"on_each_member's_sign": {"agree": 3, "disagree": 0}, "on_each_pair's_order": {"agree": 2, "disagree": 0, "too_close_to_tell": 1}, "mean_difference": -0.163, "mean_absolute_difference_as_percent_of_the_mean_size": 18.4, "mean_absolute_difference_in_changes_between_members_as_percent_of_their_mean_size": 83.7}, "r²SCAN-D4 against ωB97M-V": {"on_each_member's_sign": {"agree": 3, "disagree": 0}, "on_each_pair's_order": {"agree": 2, "disagree": 1}, "mean_difference": -0.143, "mean_absolute_difference_as_percent_of_the_mean_size": 26.3, "mean_absolute_difference_in_changes_between_members_as_percent_of_their_mean_size": 138.8}, "B2GP-PLYP-D3(BJ) against ωB97M-V": {"on_each_member's_sign": {"agree": 3, "disagree": 0}, "on_each_pair's_order": {"agree": 3, "disagree": 0}, "mean_difference": -0.0733, "mean_absolute_difference_as_percent_of_the_mean_size": 7.3, "mean_absolute_difference_in_changes_between_members_as_percent_of_their_mean_size": 38.8}, "CCSD(T) against ωB97M-V": {"on_each_member's_sign": {"agree": 2, "disagree": 0}, "on_each_pair's_order": {"agree": 1, "disagree": 0}, "mean_difference": -0.03, "mean_absolute_difference_as_percent_of_the_mean_size": 3.0, "mean_absolute_difference_in_changes_between_members_as_percent_of_their_mean_size": 0.0}}}, {"quantity": "the peak of the total cross section for ionisation by electrons, in Å²", "methods_and_checks": ["The binary-encounter-Bethe (BEB) model, on PySCF's Hartree–Fock orbitals with its threshold moved to DFT's ionisation energy, or on G₀W₀'s levels from ωB97X-D3(BJ). Both have core potentials beyond Ne. On 1 measured peak cross section of a transition metal's compound, BEB on Hartree–Fock's levels is off by 0.30 Å² (2.0%), but that is too few to judge."], "members": [{"member": "Mo(NtBu)", "note": "The methods disagree on the spin of Mo(NtBu): the quintet is lower in PBE0-D3(BJ) and r²SCAN-D4, by up to 0.35 eV. The relaxed Mo(NtBu) is taken as the triplet in every method. In the reference determinant of CCSD(T), Mo(NtBu) is a mixture of spins (⟨S²⟩ is 2.23, against 2.00 for a pure triplet), which makes CCSD(T) and B2GP-PLYP-D3(BJ) less sure.", "BEB on Hartree–Fock's levels": 17.2, "BEB on G₀W₀'s levels": 21.1}, {"member": "Mo(NtBu)F", "BEB on Hartree–Fock's levels": 17.2, "BEB on G₀W₀'s levels": 20.2}, {"member": "Mo(NtBu)F2", "BEB on Hartree–Fock's levels": 17.3, "BEB on G₀W₀'s levels": 20.4}], "agreement": {"BEB on G₀W₀'s levels against BEB on Hartree–Fock's levels": {"on_each_member's_sign": {"agree": 3, "disagree": 0}, "on_each_pair's_order": {"agree": 1, "disagree": 1, "too_close_to_tell": 1}, "mean_difference": 3.33, "mean_absolute_difference_as_percent_of_the_mean_size": 19.3, "mean_absolute_difference_in_changes_between_members_as_percent_of_their_mean_size": 900.0}}}, {"quantity": "the mean static electronic polarisability, in Å³", "methods_and_checks": ["ωB97M-V without its VV10 term, in PySCF, with all electrons in x2c-TZVPPall and diffuse functions. The polarisability is the electronic part alone, from the dipole in small static fields. The check that follows covers only the members that are marked as within it. On 16 measured polarisabilities (of hydrides, halides, three metallocenes and OsO4), ωB97M-V is off by a mean of 0.31 Å³ (3.6%), which passes the limit of 6% that was set beforehand, as do its trends."], "members": [{"member": "Mo(NtBu)", "note": "The methods disagree on the spin of Mo(NtBu): the quintet is lower in PBE0-D3(BJ) and r²SCAN-D4, by up to 0.35 eV. The relaxed Mo(NtBu) is taken as the triplet in every method. In the reference determinant of CCSD(T), Mo(NtBu) is a mixture of spins (⟨S²⟩ is 2.23, against 2.00 for a pure triplet), which makes CCSD(T) and B2GP-PLYP-D3(BJ) less sure.", "ωB97M-V": 24.5}, {"member": "Mo(NtBu)F", "ωB97M-V": 15.9}, {"member": "Mo(NtBu)F2", "ωB97M-V": 14.6}]}]}